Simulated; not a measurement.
{"formula": "Ba4Pa3VO12", "space_group": "Im-3m", "property": "relaxed structure and formation energy", "method": {"name": "r²SCAN", "program": "dft", "known_error": "On compounds of Pa to Cm in our tests, with or without rVV10, it missed over 50 measured formation enthalpies by 0.07 to 0.08 eV per atom and 147 volumes by 2.2% on average. Its competing phases and elements may have used any of our builds. Put on one zero, their energies agreed within 0.13 meV per atom in nine of ten, but about one magnetic run in fifty ended in another state."}, "notes": ["A learned potential took the relaxation's first steps, and DFT finished it. No distortion of lower symmetry was looked for, except any that an order of spins or orbitals brings, so the crystal may be unstable against one.", "The values with spin–orbit coupling rest on a further run, with no atom moved and the spins started along c. All the others leave it out. With Pa to Cm we haven't tested the coupling's effect on the formation energy against measurement, and it can differ much between functionals and between programs.", "The hull is built from a list of measured and predicted phases of these elements, in the same method. Most of those were relaxed by a learned potential and then loosely by DFT, which in a few left the potential's cell as it was.", "In our tests the cohesive energies of 22 transition metals missed by 0.4 eV per atom on average, and a compound carries its elements' errors in proportion.", "In our tests the cohesive energies of Th to Cm missed by up to 1 eV per atom.", "The states at the Fermi level are averaged over about 0.1 eV.", "A label such as O1 counts that element's sites, in the structure's order.", "The formation energy is relative to bcc Ba, tetragonal Pa, bcc V and O₂ molecules.", "Our list of phases has no other structure of this formula, so none was compared.", "Few compounds of Pa have been made, so a missing competing phase is likelier than usual.", "Protactinium has no stable isotope, so this crystal is radioactive.", "Without a U, r²SCAN can turn an insulating oxide or halide with moments into a metal.", "r²SCAN can give a metal moments that are too large, or that the real one lacks, and can choose the wrong order."], "caution": "Some of these results are doubtful; see the notes after them.", "structure": {"cell": {"a": 8.74}, "sites": [["Ba", "8c", 0.25, 0.25, 0.25], ["Pa", "6b", 0, 0.5, 0.5], ["V", "2a", 0, 0, 0], ["O", "12d", 0.25, 0, 0.5], ["O", "12e", 0.2525, 0, 0]], "relaxed_in": "r²SCAN", "before_relaxation": {"source": "a calculated one from the Alexandria database", "space_group": "Im-3m", "cell": {"a": 8.828}, "sites": [["Ba", "8c", 0.25, 0.25, 0.25], ["Pa", "6b", 0, 0.5, 0.5], ["V", "2a", 0, 0, 0], ["O", "12d", 0.25, 0, 0.5], ["O", "12e", 0.2553, 0, 0]]}}, "values": {"formation_energy_eV_per_atom": -3.386, "energy_above_hull_meV_per_atom": 77, "cohesive_energy_eV_per_atom": 6.69, "band_gap_eV": 0.0, "states_at_fermi_level_per_eV_per_atom": 0.65, "unenhanced_sommerfeld_coefficient_mJ_per_K2_per_mol_of_atoms": 1.53, "density_g_per_cm3": 7.39, "volume_Å3_per_atom": 16.69, "magnetic_order": "ferromagnetic", "kind_of_order_is_decided_in_this_method": true, "net_moment_μB_per_formula_unit": 4.0, "formation_energy_with_spin_orbit_eV_per_atom": -3.4, "band_gap_with_spin_orbit_eV": 0.0, "states_at_fermi_level_with_spin_orbit_per_eV_per_atom": 0.65, "dimensions_of_bonding": 3, "is_polar": false, "nearest_neighbours_Å": {"Pa–O": 2.16, "V–O": 2.21, "Ba–O": 3.09}, "neighbours": {"Ba": "12 O at 3.09 Å [BaO₁₂ cuboctahedron]", "Pa": "6 O (2 at 2.16 and 4 at 2.19 Å) [PaO₆ octahedron]", "V": "6 O at 2.21 Å [VO₆ octahedron]", "O1": "2 Pa at 2.19 Å (180° apart) and 4 Ba at 3.09 Å", "O2": "1 Pa at 2.16 Å, 1 V at 2.21 Å and 4 Ba at 3.09 Å"}, "shortest_distances_of_other_pairs_Å": {"Ba–Pa": 3.78, "Ba–V": 3.78}, "lowest_mixture_of_other_formulas": [{"formula": "Ba2Pa2O7", "space_group": "Imma", "share_of_atoms": 0.55, "formation_energy_eV_per_atom": -3.695, "structure_is_by_analogy": true}, {"formula": "Ba4Pa2O9", "space_group": "P2_1/c", "share_of_atoms": 0.273, "formation_energy_eV_per_atom": -3.489, "structure_is_by_analogy": true}, {"formula": "Ba2PaVO6", "space_group": "Fm-3m", "share_of_atoms": 0.136, "formation_energy_eV_per_atom": -3.348, "structure_is_from": "Alexandria"}, {"formula": "V8O", "space_group": "P4_2/mnm", "share_of_atoms": 0.041, "formation_energy_eV_per_atom": -0.546, "structure_is_from": "the Materials Project"}], "energy_above_that_mixture_meV_per_atom": 77}, "notes_on_the_results": {"notes": ["Through its 12 O, Ba shares faces with 6 Ba, 6 Pa and 2 V, and corners with 12 Ba. Through its 6 O, Pa shares faces with 8 Ba, and corners with 4 Pa (Pa–O–Pa 180°) and 2 V. Through its 6 O, V shares faces with 8 Ba, and corners with 6 Pa.", "The V ions lie on a symmetry axis and, by a rough count from the net moment, may have their d level partly filled. Uniform strains that split it led to no clearly lower state, but no run started from a Jahn–Teller distortion that alternates from ion to ion. So r²SCAN could have missed a gap that needs such a distortion, or an order of the orbitals or charges.", "Its Fermi level lies about 0.1 eV above a gap of about 0.5 eV, with 1 electron between them for every 20 atoms, and about 0.2 eV below a gap of about 0.4 eV, with 2 holes between them for every 20 atoms. r²SCAN puts the filled 5f levels of protactinium too high and the empty ones too low, which can close a gap, and then makes its magnetic order unreliable."]}, "run_times": {"relaxation_and_ground_state": ["The learned potential PET-OMat, first guess at the structure, which DFT may not use (20 atoms): 11 s on 4 vCPUs (Intel Xeon).", "r²SCAN single point, 8 runs (20 atoms): from 14 s (4×4×4 k-mesh, light settings) to 32 s (32 k-points, spin-polarised, light settings) on 4 vCPUs (Intel Xeon), summing to 3.5 min.", "r²SCAN single point, 6 runs (spin-polarised): from 13 s (20 atoms, 7×7×7 k-mesh) to 1.7 min (40 atoms, 128 k-points) on 16 vCPUs (Intel Xeon), summing to 3.9 min.", "r²SCAN relaxation (20 atoms, 5×5×5 k-mesh, spin-polarised, 4 steps): 19 s on 16 vCPUs (Intel Xeon).", "r²SCAN single point with band energies, 3 runs (20 atoms, 256 k-points, spin-polarised): from 16 s (bands at 47 k-points) to 51 s (bands at 37 k-points) on 16 vCPUs, summing to 88 s.", "r²SCAN single point with density of states (20 atoms, 4×4×4 k-mesh, 8×8×8 k-mesh for the density of states, spin-polarised): 16 s on 16 vCPUs (Intel Xeon).", "r²SCAN+SOC single point with density of states (20 atoms, 4×4×4 k-mesh, 8×8×8 k-mesh for the density of states): 2.1 min on 16 vCPUs (Intel Xeon).", "Together these used 2.4 vCPU-hours."]}}